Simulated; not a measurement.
{"formula": "Na2ThNpN4", "space_group": "P2/m", "property": "magnetic ordering temperature, exchange couplings and magnons", "method": {"name": "r²SCAN fit to collinear orders' energies, with a classical Monte Carlo", "program": "The DFT code and UppASD 6.0.2", "known_error": "Our tests had too few crystals with such spins to give its error."}, "notes": ["The couplings are from the energies of collinear orders, with the relaxed crystal held. 20 runs were made, in cells of up to 32 atoms. The k-meshes have 24 to 48 points.", "The Curie–Weiss temperature is much rougher than an ordering temperature, and can have the wrong sign where couplings compete.", "With the same couplings, quantum spins S would have mean-field and Curie–Weiss temperatures (S + 1)/S times as large as these classical ones.", "The remaining notes are on the crystal's structure and ground state.", "A partly filled 5f shell has several states in r²SCAN, and a calculation can end in one that is up to 0.1 eV per atom above the lowest, with another gap and another ranking of the magnetic orders.", "The ground state's moments on neptunium are the spins alone, without the orbital moments that spin–orbit coupling brings. The real moments on neptunium, and their order, may be quite different, or they may vanish.", "r²SCAN puts the filled 5f levels of neptunium too high and the empty ones too low, so the real gap may be much wider than r²SCAN's.", "With spin–orbit coupling a gap in r²SCAN is usually too narrow, so it needn't be nearer the real one than the gap without.", "r²SCAN can choose the wrong magnetic order, or give one to a crystal that really has none."], "values": {"neel_temperature_K": null}, "structure": {"cell": {"a": 5.996, "b": 3.593, "c": 6.169, "beta": 110.19}, "sites": [["Na", "1a", 0, 0, 0], ["Na", "1f", 0, 0.5, 0.5], ["Th", "1e", 0.5, 0.5, 0], ["Np", "1g", 0.5, 0, 0.5], ["N", "2m", 0.3185, 0, 0.7335], ["N", "2n", 0.3108, 0.5, 0.288]], "relaxed_in": "r²SCAN", "starting_structure": "a calculated one from the Alexandria database"}, "ground_state": {"method": "r²SCAN", "program": "dft", "energy_above_hull_meV_per_atom": 0, "magnetic_order": "antiferromagnetic"}, "notes_on_the_results": {"notes": ["Because of the f moments of Np, none of the figures below is given as a value.", "They are fitted to E = −Σ J e·e over pairs of unit vectors, so a positive J favours parallel spins. There are 7 couplings, out to 7.2 Å, which take in those of longer bonds. Of the couplings, 2 are too small to tell from none, and taken as none. The fit misses the energies by 0.03 meV per spin, where those energies span 6.9 meV per spin. The spins are Np 1.0 μB, by the orders' net moments. Spin–orbit coupling is left out, and the functional describes the f moments of Np badly, so what follows may be far from the truth.", "The chief couplings in meV, each with the first atom's number of such neighbours and how their spins lie: Np–Np −2.11 (2 at 3.59 Å, opposed), +0.17 (2 at 6.00 Å, parallel), +0.36 (2 at 6.17 Å, parallel), −0.57 (4 at 7.14 Å, opposed), +0.15 (2 at 7.19 Å, parallel).", "All of one atom's couplings add up to: Np +7.88 meV. In such a sum each counts as positive where it favours this order. In the model, parallel spins lie 6.5 meV per spin above this order, with the structure held.", "In the model this order is stable against every small turn, so no spiral, canting or other order lies lower.", "In a classical Monte Carlo (UppASD) it orders at 20 K, against 30 K in mean field. The Curie–Weiss temperature is −20 K for these classical spins.", "Magnons, by UppASD's linear spin-wave theory without anisotropy: their band is 18 meV wide, and long waves travel at 8.4 km/s in the fastest direction and 2.5 in the slowest."]}, "run_times": {"this_property": ["r²SCAN single point, 14 runs (16 atoms, spin-polarised): from 21 s to 80 s (both of those: 40 k-points) on 4 vCPUs, summing to 13 min.", "r²SCAN single point, 6 runs (32 atoms, 24 k-points, spin-polarised): 25 to 68 s each on 16 vCPUs (Intel Xeon), summing to 3.7 min.", "UppASD, classical Heisenberg Monte Carlo temperature scan with the model's ground state and spin waves (2 spins and 12 couplings per cell, supercells of some thousands of spins): 15 s on 16 vCPUs (Intel Xeon).", "Together these used 1.9 vCPU-hours."]}}